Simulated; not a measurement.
{"material": "amorphous As₂₆Sb₁₈Ge₁₄Se₄₂", "family": "selector and phase-change alloys", "design": {"base": "Se", "second": "Sb", "second_percent": 18, "third": "Ge", "third_percent": 14, "fourth": "As", "fourth_percent": 26}, "nominal_atomic_percent": {"As": 26.0, "Ge": 14.0, "Sb": 18.0, "Se": 42.0}, "method": "One cell of this glass, which learned potentials quenched from the melt and DFT then relaxed. One cell's values scatter about the glass's. The melts were cooled under a load, which was chosen to bring six trial glasses near their measured densities. So fast a quench leaves more disorder than a real glass has, and the composition may really crystallise or unmix. VASP then calculated the cells in r²SCAN+rVV10 at one k-point, without spin. A cell counts as relaxed if no force is over 0.15 eV/Å. A learned potential proposes how the ions follow a strain or a field, and directions in which it slides are pinned. That can leave one cell's modulus a fifth too high. The moduli are Voigt's averages, an upper bound. Neighbours are counted within 0.4 Å of the sum of their covalent radii but not across four-membered rings, and their means are over the atoms. The mean bond length averages each kind of bond's median. The formation energy is from the elements' crystals and molecules, whose runs had their own cutoff and k-meshes, with no correction. The electrons' responses are plain r²SCAN's. The spectrum is of independent electrons on a finer mesh, with the empty bands raised by HSE06's shift. Tauc's line is fitted where α is 100,000 to 400,000 per cm. The index is at 1550 nm, from that spectrum alone. The index leaves out the defects' absorption, below the Tauc gap or under 0.25 eV in r²SCAN. A nearly gapless cell's index can be a fifth from the others'.", "check_against_measurements": {"summary": "Against measurements on chalcogenide films and glasses, this method's mean error, and its root-mean-square error in a change, were: density 3% low and 4% (32 cases, and 1 with no value); Young's modulus 14% low and 20% (32 cases); index 7% high and 11% (18 cases); dielectric constant κ 4% high and 24% (8 cases, and 2 with no value); Tauc gap 22% low and 29% (27 cases). Over amorphous materials of all sorts, they were 1% high and 2% for 50 bond lengths, and 1% high and 13% for 53 coordination numbers. Between like materials the Tauc gap did no better than predicting no change. There were too few cases to judge dielectric constant κ. No formation energy or thermal conductivity was compared.", "properties": {"density": {"bar": "met", "least_change_taken_as_resolved": "10%"}, "Young's modulus": {"bar": "missed, with an error in a change of 20%, against a bar of 13% and 44% for predicting no change", "least_change_taken_as_resolved": "22%"}, "refractive index": {"bar": "missed, with an error in a change of 11%, against a bar of 3.5% and 22% for predicting no change", "least_change_taken_as_resolved": "13%"}, "mean bond length": {"bar": "missed, with an error in a change of 2.7% among films, against a bar of 2% and 22% for predicting no change", "least_change_taken_as_resolved": "4%"}, "mean coordination number": {"bar": "missed, with an error in a change of 13% (15% among films), against a bar of 10% and 69% for predicting no change", "least_change_taken_as_resolved": "17%"}}, "failed": {"Tauc gap, between like materials": "an error in a change of 29%, against a bar of 9% and 24% for predicting no change"}}, "atoms_in_the_cell": {"As": 26, "Ge": 14, "Sb": 18, "Se": 42}, "density_g_per_cm3": 4.935, "youngs_modulus_gpa": 24.371, "mean_coordination": 2.76, "mean_bond_length_angstrom": 2.526, "formation_energy_ev_per_atom": -0.082, "bulk_modulus_gpa": 17.473, "shear_modulus_gpa": 9.614, "failures": [], "structure_from_the_learned_potential": {"cubic_cell_side_angstrom": 14.103, "positions_angstrom": {"As": [[2.862, 9.469, 11.933], [3.407, 5.787, 4.265], [9.582, 2.131, 1.558], [7.614, 0.68, 1.295], [8.209, 4.0, 2.408], [5.785, 2.476, 9.601], [3.287, 2.716, 9.847], [1.773, 8.701, 4.809], [12.916, 6.843, 5.438], [5.922, 0.035, 10.166], [1.994, 10.672, 3.369], [3.377, 2.414, 5.941], [12.748, 2.105, 8.132], [4.902, 3.859, 4.655], [8.503, 8.531, 7.826], [13.895, 11.472, 2.667], [13.885, 9.11, 6.23], [7.665, 13.304, 5.139], [3.874, 13.674, 11.549], [6.937, 11.929, 7.101], [10.14, 4.476, 13.16], [2.94, 9.496, 8.549], [9.979, 5.369, 1.4], [4.374, 13.5, 8.299], [2.167, 3.176, 1.704], [2.474, 0.41, 9.605]], "Ge": [[11.369, 3.866, 7.169], [6.402, 11.51, 2.201], [7.913, 7.287, 13.115], [2.193, 3.364, 12.007], [3.638, 11.168, 10.28], [0.718, 10.666, 12.147], [0.506, 9.723, 8.684], [2.596, 5.435, 0.848], [8.987, 13.017, 0.329], [13.522, 5.473, 12.83], [13.068, 11.11, 4.944], [7.994, 8.772, 3.421], [5.159, 1.54, 7.378], [6.326, 8.5, 10.919]], "Sb": [[4.994, 6.728, 6.237], [0.631, 1.724, 13.586], [6.753, 2.015, 13.219], [12.3, 9.65, 1.455], [11.131, 11.583, 7.808], [2.499, 12.603, 5.18], [10.765, 12.874, 11.641], [3.386, 10.487, 0.294], [4.574, 2.248, 2.529], [0.896, 7.311, 0.029], [8.794, 1.425, 8.665], [9.259, 6.504, 6.132], [10.37, 1.38, 4.065], [4.032, 9.504, 6.101], [2.74, 7.174, 9.961], [0.221, 1.516, 4.6], [12.096, 2.758, 10.711], [1.825, 3.683, 7.722]], "Se": [[11.331, 13.378, 0.023], [0.817, 3.835, 3.558], [11.145, 3.795, 4.766], [11.024, 0.63, 7.459], [8.785, 11.394, 2.09], [0.114, 11.701, 10.042], [8.701, 8.49, 11.25], [5.609, 12.981, 3.942], [7.965, 5.046, 12.343], [13.583, 0.756, 11.381], [5.686, 8.089, 13.22], [10.781, 11.617, 5.219], [11.393, 6.322, 12.202], [14.055, 7.912, 10.003], [5.386, 12.206, 0.172], [4.27, 6.537, 2.148], [5.529, 6.769, 9.585], [9.856, 1.244, 11.169], [9.144, 7.594, 1.046], [6.181, 3.905, 0.946], [13.343, 7.331, 1.995], [7.233, 6.643, 4.434], [7.651, 9.88, 6.024], [9.37, 3.978, 8.506], [4.196, 1.437, 13.249], [7.178, 1.422, 5.982], [1.501, 12.245, 13.797], [2.391, 6.185, 7.412], [0.149, 12.669, 6.339], [12.567, 0.636, 2.92], [8.751, 12.344, 8.624], [8.374, 12.125, 12.342], [6.003, 10.687, 10.138], [12.781, 9.682, 12.972], [13.047, 3.572, 0.141], [12.26, 6.043, 7.631], [2.056, 0.237, 3.243], [10.818, 9.071, 8.276], [3.643, 5.11, 12.798], [10.883, 7.804, 4.546], [0.443, 4.638, 10.782], [5.702, 9.346, 2.772]]}}, "structure_relaxed_by_dft": {"cubic_cell_side_angstrom": 14.18, "positions_angstrom": {"As": [[2.859, 9.639, 11.961], [3.331, 5.778, 4.289], [9.537, 2.164, 1.607], [7.605, 0.663, 1.396], [8.106, 3.998, 2.498], [6.175, 2.407, 9.436], [3.763, 2.968, 10.014], [1.928, 8.632, 4.547], [12.96, 6.769, 5.144], [6.066, 14.177, 10.14], [2.132, 10.736, 3.271], [3.53, 2.37, 5.995], [12.953, 2.209, 8.14], [4.922, 3.897, 4.653], [8.432, 8.598, 7.886], [14.079, 11.573, 2.739], [14.163, 8.818, 6.041], [7.867, 13.292, 5.145], [3.965, 13.846, 11.513], [7.062, 12.088, 7.194], [10.077, 4.514, 13.273], [2.565, 9.634, 8.535], [9.893, 5.386, 1.46], [4.397, 13.649, 8.311], [2.045, 3.221, 1.795], [2.667, 0.76, 9.661]], "Ge": [[11.559, 3.908, 7.084], [6.511, 11.447, 2.225], [7.802, 7.327, 13.193], [2.055, 3.143, 12.103], [3.561, 11.318, 10.192], [0.773, 10.861, 12.344], [0.001, 10.014, 8.792], [2.525, 5.473, 0.927], [8.962, 13.101, 0.32], [13.502, 5.505, 12.964], [13.334, 10.925, 4.986], [8.042, 8.719, 3.448], [5.411, 1.471, 7.279], [6.286, 8.619, 10.928]], "Sb": [[4.824, 6.677, 6.421], [0.367, 1.789, 13.85], [6.769, 1.985, 13.377], [12.423, 9.801, 1.491], [11.412, 11.38, 8.015], [2.676, 12.598, 5.193], [10.701, 13.196, 11.603], [3.456, 10.418, 0.339], [4.469, 2.287, 2.532], [0.869, 7.347, 0.007], [8.996, 1.382, 8.478], [9.288, 6.61, 6.149], [10.473, 1.377, 4.087], [3.888, 9.464, 6.226], [2.535, 7.383, 10.078], [0.169, 1.373, 4.596], [12.149, 2.927, 10.685], [2.168, 3.629, 7.912]], "Se": [[11.257, 13.614, 14.113], [0.829, 3.765, 3.774], [11.285, 3.804, 4.705], [11.356, 0.552, 7.537], [8.892, 11.371, 1.993], [0.186, 12.007, 10.403], [8.649, 8.638, 11.433], [5.804, 12.95, 3.963], [7.943, 5.101, 12.358], [13.431, 0.869, 11.571], [5.557, 8.077, 13.215], [11.095, 11.554, 5.426], [11.354, 6.386, 12.378], [14.092, 8.035, 10.218], [5.335, 12.232, 0.319], [4.282, 6.536, 2.199], [5.52, 6.955, 9.523], [9.772, 1.432, 11.068], [9.069, 7.591, 1.042], [6.143, 3.908, 0.95], [13.387, 7.43, 1.983], [7.276, 6.62, 4.479], [7.647, 9.993, 6.096], [9.513, 3.971, 8.325], [4.265, 1.309, 13.379], [7.399, 1.408, 5.696], [1.625, 12.284, 14.073], [2.346, 6.206, 7.474], [0.385, 12.504, 6.398], [12.635, 0.749, 2.759], [8.959, 12.417, 8.619], [8.287, 12.402, 12.366], [5.955, 10.808, 10.184], [12.942, 9.749, 13.126], [12.936, 3.71, 0.282], [12.623, 6.025, 7.424], [2.097, 0.211, 3.278], [10.783, 8.935, 8.39], [3.462, 4.973, 12.975], [10.863, 7.917, 4.561], [0.35, 4.604, 10.966], [5.752, 9.319, 2.81]]}}, "run_times": ["melt and quench on a learned NEP in LAMMPS, and an anneal on PET-MAD-S 1.6, 6 runs (100 atoms): 1,190 to 1,218 s each on 4 vCPUs (AMD EPYC).", "r²SCAN+rVV10 relaxation in VASP, 6 runs (100 atoms): 751 to 3,841 s each on 16 vCPUs (AMD EPYC).", "r²SCAN response to a field in VASP, 3 runs (100 atoms): 1,718 to 2,807 s each on 16 vCPUs (AMD EPYC, Intel Xeon).", "r²SCAN+rVV10 force constants in VASP, 2 runs (100 atoms): 497 to 682 s each on 16 vCPUs (AMD EPYC).", "r²SCAN+rVV10 elastic constants in VASP, 6 runs (100 atoms): 769 to 1,236 s each on 16 vCPUs (AMD EPYC, Intel Xeon).", "HSE06 levels in VASP, 4 runs (100 atoms): 217 to 424 s each on 16 vCPUs (AMD EPYC).", "r²SCAN optical spectrum in VASP, 4 runs (100 atoms): 470 to 1,241 s each on 16 vCPUs (AMD EPYC).", "r²SCAN+rVV10 force constants in VASP, with no result: 168 s on 16 vCPUs (AMD EPYC).", "r²SCAN response to a field in VASP, with no result: 9,150 s on 16 vCPUs (AMD EPYC)."]}